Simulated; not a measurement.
{"formula": "C14H20Cl4N2O4U", "space_group": "P-1", "property": "spin–orbit splittings at the band edges", "method": {"name": "r²SCAN with spin–orbit coupling", "program": "dft", "known_error": "In our tests on 11 semiconductors with no atom heavier than tellurium, r²SCAN's split-off energies were typically 5% under the measured ones (in Carrier and Wei, arXiv:cond-mat/0403409), while its gaps are usually too narrow, and its spin splittings have had only one test against measurement (Sakano et al., arXiv:1205.3005)."}, "notes": ["The bands, and so the gap, were made self-consistent with spin–orbit coupling, with no atom moved.", "The crystal has an inversion, which with time reversal keeps every level twofold, so no band's spins are split.", "Coordinates of k are in the reciprocal axes of the conventional cell.", "The remaining notes are on the crystal's structure and ground state.", "In a crystal of molecules, the gap in r²SCAN+rVV10 was typically 35 to 45% narrower than by G₀W₀ in our tests.", "With spin–orbit coupling a gap in r²SCAN+rVV10 is usually too narrow, so it needn't be nearer the real one than the gap without."], "structure": {"cell": {"a": 7.626, "b": 8.494, "c": 9.11, "alpha": 63.63, "beta": 67.88, "gamma": 83.38}, "sites": [["N", "2i", 0.0365, 0.3415, 0.3179], ["H", "2i", 0.0186, 0.5663, 0.1066], ["H", "2i", 0.0958, 0.6367, 0.6053], ["H", "2i", 0.0613, 0.1179, 0.5272], ["H", "2i", 0.2152, 0.3402, 0.5781], ["H", "2i", 0.3218, 0.5179, 0.897], ["H", "2i", 0.3683, 0.0501, 0.3368], ["H", "2i", 0.3643, 0.4887, 0.3616], ["H", "2i", 0.4597, 0.7727, 0.5242], ["H", "2i", 0.498, 0.2515, 0.0166], ["H", "2i", 0.4905, 0.2557, 0.6706], ["U", "1a", 0, 0, 0], ["C", "2i", 0.1034, 0.4554, 0.1471], ["C", "2i", 0.1268, 0.1989, 0.3872], ["C", "2i", 0.2708, 0.4263, 0.0352], ["C", "2i", 0.295, 0.1645, 0.2807], ["C", "2i", 0.3449, 0.4258, 0.5018], ["C", "2i", 0.3673, 0.2786, 0.1023], ["C", "2i", 0.4864, 0.6769, 0.4699], ["O", "2i", 0.1578, 0.1861, 0.9099], ["O", "2i", 0.3196, 0.5594, 0.562], ["Cl", "2i", 0.1804, 0.8056, 0.2177], ["Cl", "2i", 0.2269, 0.8972, 0.7564]], "relaxed_in": "r²SCAN+rVV10", "starting_structure": "a measured one from the Crystallography Open Database"}, "values": {"r²SCAN_gap_without_the_coupling_eV": 2.29, "r²SCAN_gap_with_the_coupling_eV": 2.11, "valence_top_at": "zone-boundary point k = (0.5, 0.5, 0.5)", "conduction_bottom_at": "zone-boundary point k = (0, 0.5, 0.5)", "valence_spin_splitting_meV": 0, "valence_spin_splitting_coefficient_α_eV_Å": 0, "conduction_spin_splitting_meV": 0, "conduction_spin_splitting_coefficient_α_eV_Å": 0}, "ground_state": {"method": "r²SCAN+rVV10", "program": "dft", "energy_above_hull_meV_per_atom": 180, "magnetic_order": "none"}, "notes_on_the_results": {"notes": ["Without the coupling, neither edge is a threefold level that lies clear of the other bands, so no split-off energy is given."]}, "run_times": {"this_property": ["r²SCAN single point, 2 runs (45 atoms): 8 s (3×3×3 k-mesh) and 14 s (96 k-points) on 16 vCPUs (AMD EPYC).", "r²SCAN single point with band energies, 3 runs (45 atoms, 3×3×3 k-mesh): from 9 s (bands at 24 k-points) to 15 s (bands at 94 k-points) on 16 vCPUs (AMD EPYC), summing to 34 s.", "r²SCAN+SOC single point with band energies (45 atoms, 3×3×3 k-mesh, with a search for the band edges over many further k-points): 21 s on 16 vCPUs (AMD EPYC).", "Together these used 21 vCPU-minutes."]}}